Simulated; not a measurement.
{"formula": "Rb2TiI6", "space_group": "Fm-3m", "property": "spin–orbit splittings at the band edges", "method": {"name": "r²SCAN with spin–orbit coupling", "program": "dft", "known_error": "In our tests on 11 semiconductors with no atom heavier than tellurium, r²SCAN's split-off energies were typically 5% under the measured ones (in Carrier and Wei, arXiv:cond-mat/0403409), while its gaps are usually too narrow, and its spin splittings have had only one test against measurement (Sakano et al., arXiv:1205.3005)."}, "notes": ["The bands, and so the gap, were made self-consistent with spin–orbit coupling, with no atom moved.", "The crystal has an inversion, which with time reversal keeps every level twofold, so no band's spins are split.", "The remaining notes are on the crystal's structure and ground state.", "With spin–orbit coupling a gap in r²SCAN+rVV10 is usually too narrow, so it needn't be nearer the real one than the gap without."], "caution": "Some of these results are doubtful; see the notes after them.", "structure": {"cell": {"a": 11.277}, "sites": [["Rb", "8c", 0.25, 0.25, 0.25], ["Ti", "4a", 0, 0, 0], ["I", "24e", 0.244, 0, 0]], "relaxed_in": "r²SCAN+rVV10", "starting_structure": "a calculated one, made by putting other elements into a structure from the Materials Project or the Crystallography Open Database and relaxing it with the learned potential PET-OMat"}, "values": {"r²SCAN_gap_without_the_coupling_eV": 0.96, "r²SCAN_gap_with_the_coupling_eV": 0.82, "valence_top_at": "Γ", "conduction_bottom_at": "X", "valence_spin_splitting_meV": 0, "valence_spin_splitting_coefficient_α_eV_Å": 0, "conduction_spin_splitting_meV": 0, "conduction_spin_splitting_coefficient_α_eV_Å": 0}, "ground_state": {"method": "r²SCAN+rVV10", "program": "dft", "energy_above_hull_meV_per_atom": 0, "magnetic_order": "none"}, "notes_on_the_results": {"notes": ["Without the coupling, the valence edge at Γ is a threefold level. With it, the second pair of levels there lies under 1 meV lower than the first, and the third 141 meV lower. The closest fit to one threefold level has a split-off energy of 141 meV. That doesn't count as a value, since without the coupling another level lies 305 meV lower, and the coupling here may be strong enough to mingle the two.", "Without the coupling, the conduction edge isn't a threefold level that lies clear of the other bands, so it gets no split-off energy.", "The remaining notes are on the crystal's structure and ground state.", "At its size, the gap in r²SCAN+rVV10 is typically 20 to 40% too narrow, by our tests, and can be under half the real one."]}, "run_times": {"this_property": ["r²SCAN single point, 2 runs (9 atoms): 6 s (5×5×5 k-mesh) and 8 s (3×3×3 k-mesh) on 4 vCPUs (AMD EPYC).", "r²SCAN single point with band energies, 2 runs (9 atoms, 4×4×4 k-mesh): 13 s (bands at 33 k-points) and 23 s (bands at 17 k-points) on 4 vCPUs.", "r²SCAN+SOC single point with band energies (9 atoms, 4×4×4 k-mesh, with a search for the band edges over many further k-points): 7 s on 16 vCPUs (AMD EPYC).", "Together these used 5.2 vCPU-minutes."]}}